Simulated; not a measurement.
{"formula": "W3Mo13", "space_group": "Amm2", "property": "orbital make-up of the electronic states", "method": {"name": "r²SCAN, with Löwdin's projections of the states", "program": "our DFT code", "known_error": "In our tests on 61 crystals, our DFT code and VASP agreed within 0.05 eV on a centre and 1 point on a share nine times in ten, but another choice of orbitals often changes a share by 10 to 60% of itself, and typically moves a centre by 0.1 eV, or by 0.3 for an early metal's d and 0.7 for a metal's p."}, "notes": ["Our DFT code projects the states on free atoms' orbitals, made orthogonal by Löwdin's method, and our own script averages over energy, so counts and shares are approximate.", "A shell's centre is the mean energy of the middle 80% of its filled states, over all its element's atoms, and its marks are the means around their 10% and 90% points. Its count includes its share of the bonds, so a formally empty shell has one too.", "Energies are from the Fermi level, and states are counted down to −17 eV. A shell may have gaps between its marks, so its centre is a mean and needn't be a level. Weight in a distant band can pull a mark far out, and the centre too.", "Densities of states are of both spins, and are converged to about 5%, except beside narrow peaks and in dips. Those at the Fermi level are averaged over about 0.1 eV, so beside a steep edge they take in its tail.", "The rest of the states lies in shells that aren't named, such as most elements' outer s, or in no orbital, as between the atoms. Most metals' empty p shells aren't projected on, so their neighbours' counts and shares take in part of that weight.", "These states are calculated without spin–orbit coupling, which would split W 5d."], "values": {"filled_shells": {"W 5d": {"electrons_per_atom": 4.8, "centre_eV": -3.1, "lower_mark_eV": -5.0, "upper_mark_eV": -1.2}, "Mo 4d": {"electrons_per_atom": 5.2, "centre_eV": -3.0, "lower_mark_eV": -4.9, "upper_mark_eV": -1.1}}, "states_at_the_fermi_level_per_eV_per_atom": 0.48, "mean_states_per_eV_per_atom_in_ranges_from_the_fermi_level": {"−1.5 to 0 eV": 0.55, "−0.3 to 0 eV": 0.48, "0 to 0.3 eV": 0.51, "0 to 1.5 eV": 0.9}, "shares_at_the_fermi_level_percent": {"Mo 4d": 74, "W 5d": 14, "the rest": 12}, "states_at_the_fermi_level_per_eV_per_atom_of_its_element": {"W 5d": 0.35, "Mo 4d": 0.44}}, "structure": {"cell": {"a": 6.304, "b": 8.923, "c": 8.923}, "sites": [["W", "2a", 0, 0, 0], ["W", "4c", 0.2502, 0, 0.2508], ["Mo", "2a", 0, 0, 0.5009], ["Mo", "2b", 0.5, 0, 0.0002], ["Mo", "2b", 0.5, 0, 0.5007], ["Mo", "4c", 0.2502, 0, 0.7504], ["Mo", "4d", 0, 0.2497, 0.7505], ["Mo", "4e", 0.5, 0.2496, 0.7505], ["Mo", "8f", 0.2502, 0.2498, 0.5006]], "relaxed_in": "r²SCAN", "starting_structure": "a calculated one from the Alexandria database"}, "ground_state": {"method": "r²SCAN", "program": "our DFT code", "energy_above_hull_meV_per_atom": 3, "magnetic_order": "none"}, "notes_on_the_results": {"notes": ["Within 1.5 eV of the Fermi level the density of states, per eV and atom and averaged over about 0.1 eV, is highest (1.24) at +1.35 eV. Within 1.5 eV of the Fermi level it is lowest (0.39) at −0.60 eV."]}, "run_times": {"this_property": ["Our DFT code, r²SCAN single point with density of states (16 atoms, 6×6×6 k-mesh, 11×11×11 k-mesh for the density of states): 1.7 min on 16 vCPUs (AMD EPYC)."]}}